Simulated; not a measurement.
{"formula": "MgCdTe2", "space_group": "Pmc2_1", "property": "point defect", "of": {"defect": "Al on Mg's site"}, "method": {"name": "HSE06 supercell at one k-point, with the atoms held where r²SCAN+rVV10 left them after a search in PBEsol, and corrected for its size", "program": "VASP 6.6.1, with our DFT code for the band gap and the permittivities, and pydefect 0.10.1 for the correction", "known_error": "Twenty donors' levels were 0.13 eV from measured ones on average, but the eight deeper than 0.1 eV were 0.3 off and the worst 1.2."}, "notes": ["Charges from +1 to −1 were calculated, in a supercell of 48 atoms whose images lie 10.9 Å apart. There, at one mean-value k-point, away from Γ, VASP relaxed ten defect structures with PBEsol, and then, with r²SCAN+rVV10, the best at each charge that the defect held. A relaxation stops, often at its first step in the second functional, once it is predicted to gain under 4 meV more in the first or 8 meV in the second, and that gain is counted. One that runs out of steps may have up to 50 meV left. The size correction (after Kumagai and Oba) uses a static permittivity of 8.3 to 8.8 by axis.", "The remaining notes are on the crystal's structure and ground state.", "The gap in r²SCAN+rVV10 is typically 20 to 30% too narrow, by our tests.", "With spin–orbit coupling a gap in r²SCAN+rVV10 is usually too narrow, so it needn't be nearer the real one than the gap without."], "caution": "Some of these results are doubtful; see the notes after them.", "values": {"host_band_gap_eV": 2.42, "stable_charges": [1, -1], "further_charges_may_be_stable": true, "transition_levels": [{"charges": "+1/-1", "above_valence_band_eV": 2.37, "below_conduction_band_eV": 0.04}]}, "structure": {"cell": {"a": 4.588, "b": 7.908, "c": 7.498}, "sites": [["Mg", "2a", 0, 0.1665, 0], ["Cd", "2b", 0.5, 0.3332, 0.4986], ["Te", "2a", 0, 0.1639, 0.6283], ["Te", "2b", 0.5, 0.3293, 0.1211]], "relaxed_in": "r²SCAN+rVV10", "starting_structure": "a calculated one from the Alexandria database"}, "ground_state": {"method": "r²SCAN+rVV10", "program": "our DFT code", "energy_above_hull_meV_per_atom": 4, "magnetic_order": "none"}, "notes_on_the_results": {"notes": ["VASP then ran HSE06 on three of the defect's structures and on the perfect cell, with the atoms held. Those are the states that were stable in r²SCAN or might become so, and the hybrid hasn't tested any other charge. The valence-band top is the perfect cell's highest level, moved by r²SCAN's step from its k-point to the true top, and the gap of 2.4 eV is HSE06's by our DFT code. These values leave out spin–orbit coupling, which narrows the ground state's gap by 0.25 eV.", "As the Fermi level rises through the gap, the defect's charge goes from +1 to −1. (+1/−1) lies 2.37 eV above the valence-band top and 0.04 eV below the conduction-band bottom. It takes more than one electron at once, but there the charge 0 lies 0.01 eV higher by a hydrogen-like estimate, so near that a negative U isn't shown.", "Counting from the valence-band top, the study from r²SCAN+rVV10's energies, in the same gap, has (+1/−1) at 2.33 eV.", "At a charge of +1, it has 4 Te at 2.65 Å, where Mg had 4 Te at 2.78 Å. At a charge of −1, it has 3 Te at 2.79 to 2.89 Å, 1 Mg at 3.12 Å and 1 Cd at 3.23 Å, where Mg had 4 Te at 2.78 Å (of which 1 Te is now 4.61 Å away), and lies 2.1 Å off the site.", "At a charge of −1 it has moved so far that it is really an interstitial beside a vacancy. Only the nearest neighbours are listed, so longer bonds may be left out.", "The level (+1/−1) lies so near the conduction-band bottom that the charge −1 may not be stable. HSE06 often makes so wide a gap too narrow, by a few tenths of an eV or, in the widest, by over 2 eV, so levels may lie further from one edge or both than is given, and one just inside the true gap may be missed.", "Another form of this crystal is 1 meV per atom lower, so this one may be unstable to a distortion that this supercell can't hold."]}, "run_times": {"this_property": ["Our DFT code, r²SCAN single point, 2 runs (8 atoms): 8 s (45 k-points) and 16 s (144 k-points) on 4 vCPUs (AMD EPYC).", "Our DFT code, r²SCAN single point with band energies, 3 runs (8 atoms): from 9 s (45 k-points, bands at 4 k-points) to 16 s (45 k-points, bands at 48 k-points) on 4 vCPUs (AMD EPYC), summing to 37 s.", "Our DFT code, HSE06 single point with band energies (8 atoms, 45 k-points, bands at 2 k-points): 67 s on 16 vCPUs (AMD EPYC).", "Our DFT code, r²SCAN DFPT Γ-point phonons, permittivity and Born charges with their ground state (8 atoms, 54 k-points, 128-point k-mesh for the density and further k-points of its own for the field's response): 78 s on 16 vCPUs (AMD EPYC).", "pydefect, finite-size charge corrections, 15 runs: 2 s each on 4 vCPUs (Intel Xeon), summing to 30 s.", "Its runs, timed or not, include those on the perfect crystal, and the semilocal search for the defect's structures."]}}